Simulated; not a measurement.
{"formula": "Ga2HfCl4F2", "space_group": "C2/m", "property": "refractive index and optical absorption", "method": {"name": "r²SCAN+rVV10 by independent particles, moved to HSE06's gap, without excitons, local fields, phonons or spin–orbit coupling", "program": "dft", "known_error": "In our tests on 54 crystals with direct gaps over 1.2 eV, it missed the refractive index measured below the gap by 3% on average, while Abbe numbers were about a quarter too high, and absorption near the edge was often only half the measured."}, "notes": ["Local fields would lower the index and the absorption most for light polarised perpendicular to its chains.", "The onsets rest on HSE06's gap, which is too narrow in such halides, and leave out excitons, which lower a real edge and so take back part of that error. In our tests on five, that gap lay from 1.5 eV under the measured edge of absorption to 0.3 above it.", "Coordinates of k are in the reciprocal axes of the conventional cell.", "The remaining notes are on the crystal's structure and ground state.", "The gap of a halide in r²SCAN+rVV10 is typically 25 to 35% too narrow, by our tests."], "caution": "The crystal's structure or ground state is in some doubt; see the notes after the results.", "values": {"refractive_index_at_long_wavelengths": 1.95, "electronic_permittivity": 3.8, "refractive_index_at_589_nm": 2.01, "refractive_index_at_589_nm_by_polarisation": {"at 42° from c": 1.84, "along b": 2.03, "at 32° from a": 2.15}, "birefringence_at_long_wavelengths": 0.263, "birefringence_at_589_nm": 0.31, "abbe_number": 21, "onset_of_direct_absorption_at_1_per_μm_eV": 4.44, "onset_above_band_gap_eV": 0.19, "onset_of_direct_absorption_at_10_per_μm_eV": 4.49, "direct_absorption_at_589_nm_per_μm": 0, "efficiency_of_an_ideal_solar_cell_0.5_μm_thick_by_direct_absorption_percent": 0.0}, "structure": {"cell": {"a": 10.944, "b": 7.083, "c": 5.404, "beta": 100.28}, "sites": [["Ga", "4i", 0.2814, 0, 0.6545], ["Hf", "2a", 0, 0, 0], ["Cl", "8j", 0.1065, 0.2438, 0.795], ["F", "4i", 0.1404, 0, 0.2907]], "relaxed_in": "r²SCAN+rVV10", "starting_structure": "a calculated one from the Alexandria database"}, "ground_state": {"method": "r²SCAN+rVV10", "program": "dft", "energy_above_hull_meV_per_atom": 119, "magnetic_order": "none"}, "notes_on_the_results": {"notes": ["Every transition is moved up by 0.70 eV, which makes the least direct gap 4.44 eV, as in HSE06. The band gap in HSE06 is 4.25 eV, and without phonons nothing is absorbed between the two.", "The transition across r²SCAN+rVV10's least direct gap, at the zone-boundary point k = (1, 0, 0), is allowed: its Kane energy 2|p|²/m is 1.86 eV, as a mean over polarisations.", "Some polarisation reaches 1 per μm at 4.44 eV, and at 4.71 eV all of them do, a spread of 0.27 eV. The first polarisation lies at 27° from a and the last at 34° from c, 87° apart.", "Up to 11 eV, the mean ε₂, smoothed by 0.1 eV, has 5 peaks, of which the lowest in energy and the most prominent are 3.9 at 4.7 eV, 6.4 at 6.6 eV, 5.4 at 7.4 eV and 2.8 at 10.2 eV.", "The remaining notes are on the crystal's structure and ground state.", "The crystal's relaxation moved far from the starting structure."]}, "run_times": {"this_property": ["HSE06 single point with band energies (9 atoms, 36 k-points, bands at 5 k-points): 14 s on 16 vCPUs (Intel Xeon).", "r²SCAN+rVV10 single point with independent-particle optics (9 atoms, 80 k-points, 91 bands, k·p interpolation between the k-points): 52 s on 4 vCPUs (Intel Xeon).", "r²SCAN+rVV10 single point with independent-particle optics (9 atoms, 80 k-points, 1 k-point for the optics, 26 empty bands): 28 s on 4 vCPUs (Intel Xeon).", "Together these used 9.1 vCPU-minutes."]}}